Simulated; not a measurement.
{"formula": "Ca2MgRh4Ge3", "space_group": "P-4m2", "property": "electric field gradients and quadrupole couplings", "method": {"name": "r²SCAN", "program": "dft", "known_error": "In our tests on 74 crystals, 83 quadrupole couplings of various elements lay typically 10% from the measured ones, and within 25% four times in five, though small ones can be far off."}, "notes": ["The gradients are for atoms at rest. Vzz is the tensor's principal value of largest size. A coupling is the size of eQVzz/h, for the isotope's tabulated quadrupole moment Q (Stone, IAEA, INDC(NDS)-0833, 2021). A site's number counts its element's sites in the structure's order."], "caution": "Some of these results are doubtful; see the notes after them.", "structure": {"cell": {"a": 4.152, "c": 10.452}, "sites": [["Ca", "2g", 0, 0.5, 0.2555], ["Mg", "1a", 0, 0, 0], ["Rh", "1c", 0.5, 0.5, 0.5], ["Rh", "1d", 0, 0, 0.5], ["Rh", "2g", 0, 0.5, 0.8581], ["Ge", "1b", 0.5, 0.5, 0], ["Ge", "2g", 0, 0.5, 0.6245]], "relaxed_in": "r²SCAN", "starting_structure": "a calculated one from the Alexandria database"}, "values": {"sites": {"Ca": {"Vzz_1e21_V_per_m2": 0.95, "asymmetry": 0.05, "isotope": "43Ca", "quadrupole_coupling_size_MHz": 0.934, "highest_NQR_line_MHz": 0.2}, "Mg": {"Vzz_1e21_V_per_m2": 0.27, "asymmetry": 0.0, "Vzz_axis": "along c", "isotope": "25Mg", "quadrupole_coupling_size_MHz": 1.29, "highest_NQR_line_MHz": 0.386}, "Rh1": {"Vzz_1e21_V_per_m2": 4.57, "asymmetry": 0.0}, "Rh2": {"Vzz_1e21_V_per_m2": 4.75, "asymmetry": 0.0}, "Rh3": {"Vzz_1e21_V_per_m2": 5.42, "asymmetry": 0.77}, "Ge1": {"Vzz_1e21_V_per_m2": -1.5, "asymmetry": 0.0, "isotope": "73Ge", "quadrupole_coupling_size_MHz": 7.13, "highest_NQR_line_MHz": 1.19}, "Ge2": {"Vzz_1e21_V_per_m2": -5.34, "asymmetry": 0.04, "isotope": "73Ge", "quadrupole_coupling_size_MHz": 25.3, "highest_NQR_line_MHz": 4.21}}}, "ground_state": {"method": "r²SCAN", "program": "dft", "energy_above_hull_meV_per_atom": 16, "magnetic_order": "none"}, "notes_on_the_results": {"notes": ["At Ca, Rh1, Rh2, Rh3, Ge1 and Ge2, a coarser mesh of k-points may change the gradient by up to a quarter, or by 0.04 × 10²¹ V/m² where it is small."]}, "run_times": {"this_property": ["r²SCAN single point with electric field gradients (10 atoms, 2,250 k-points): 69 s on 16 vCPUs (Intel Xeon).", "r²SCAN single point with electric field gradients (10 atoms, 1,014 k-points): 49 s on 4 vCPUs (AMD EPYC).", "Together these used 22 vCPU-minutes."]}}